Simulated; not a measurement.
{"material": "Fm-3m NiSi₂(110) on P4₂/n Zr₃Ge(100)", "family": "joints between two conductors", "design": {"substrate": "Zr3Ge", "film": "NiSi2", "fit": 1}, "method": "One abrupt interface between two stoichiometric slabs in vacuum, at 0 K, with the film strained to the substrate. Indices are on the axes of each space group's standard setting. Each crystal was relaxed beforehand in r²SCAN+rVV10 in VASP. The learned potential PET-MAD ranked its faces and endings, and with D3 chose the arrangement, and but for magnetic metals and some other magnets set the film's thinning and inner displacements and each slab's far face, which DFT holds as they are. r²SCAN+rVV10 in our DFT code (PAW, 480 eV, dipole correction) relaxed up to 6 Å on each side of the interface, and the same atoms of each slab alone, for up to three pairs of endings. The values are those of the pair with the highest work of separation less the cost of its two cuts, which is the potential's less what the bare slabs gain in DFT.", "check_against_measurements": {"summary": "The works were compared with published values for 30 pairs. The 6 pairs of solid elements, whose values rest on estimated surface energies, were 0.27 J/m² off (root mean square), but the 24 of a metal on a carbide, nitride or boride, mostly measured as liquid drops and then raised by 28% (the median by which the solid metals' calculated surface energies exceed their liquids' measured surface tensions), were 1.3 J/m² too high on average, and their differences hardly beat predicting none (1.15 against 1.26 J/m²). The work functions of 41 faces, nearly all of elements, were 0.31 eV off, and 0.11 eV too low on average. Works between other compounds, and the distance, are unchecked. About a fifth of the library was added after this comparison: most of its magnets, ordered alloys and semimetals, every crystal of over 24 atoms, and those with Pr, Nd or a noble gas.", "properties": {"work of separation": {"bar": "missed, with an error in a change of 1.18 J/m², against a bar of 0.45 and 1.44 for predicting no change", "least_change_taken_as_resolved": "1.45 J/m²"}, "contact potential": {"bar": "missed, with an error in a change of 0.41 eV, against a bar of 0.30 and 0.82 for predicting no change", "least_change_taken_as_resolved": "0.45 eV"}}}, "warnings": ["Only those faces of Zr₃Ge that have small cells were tried, so it may have one of lower energy.", "Nothing tests how far the two crystals would react in time, or whether this interface could be grown. Other faces, endings or oxygen contents can give very different values."], "substrate": {"formula": "Zr3Ge", "space_group": "P4_2/n", "lattice_lengths_A": [11.079, 11.079, 5.46], "face": "(100)", "cells_in_the_ending": 1, "outer_planes_before_relaxing": "Zr₂, Zr at 0.6 Å, ZrGe at 1.2 Å, Zr at 1.5 Å", "on_the_relaxed_bare_face": "each element's outermost atom lies at a depth of 0.0 Å for Zr and 1.0 Å for Ge", "bare_work_function_eV": 3.45}, "film": {"formula": "NiSi2", "space_group": "Fm-3m", "lattice_lengths_A": [5.375, 5.375, 5.375], "face": "(110)", "cells_in_the_ending": 1, "outer_planes_before_relaxing": "NiSi₂, NiSi₂ at 1.9 Å", "on_the_relaxed_bare_face": "each element's outermost atom lies at a depth of 0.0 Å for Si and 0.1 Å for Ni", "note": "The lattice lengths are the unstrained crystal's, and the bare levels the strained film's.", "bare_work_function_eV": 4.66}, "fit": "3 cells of NiSi₂(110) on 1 of Zr₃Ge(100), with [001] along [001], in 60.5 Å² and 111 atoms; the film is strained by +1.6% and −2.8% in the plane and +0.5% along its normal", "values": {"work_of_separation_J_per_m2": 3.43, "shortest_distance_across_A": 2.6, "contact_potential_eV": 1.21}, "standard_errors": {"work_of_separation_J_per_m2": 0.05, "contact_potential_eV": 0.07, "shortest_distance_across_A": 0.12}, "definitions": {"work_of_separation_J_per_m2": "The energy to part the interface into two relaxed slabs, with the film still strained.", "shortest_distance_across_A": "The shortest distance between an atom of the substrate and one of the film.", "contact_potential_eV": "The film's work function less the substrate's, on the bare faces that join.", "standard_errors": "Rough allowances for tied endings, a field in a slab, charge in r²SCAN's bands or a semimetal's gap on the k-mesh. They aren't statistical, and leave out the method's own error."}, "search": ["the learned potential PET-MAD, with D3's dispersion, relaxed 30 placings of 3 pairs of endings, and has a work of separation of 3.51 J/m² for this one", "Zr₃Ge ends, before relaxing and in one cell of its face, in Zr₂, Zr at 0.6 Å, ZrGe at 1.2 Å, Zr at 1.5 Å", "NiSi₂ ends, before relaxing and in one cell of its face, in NiSi₂, NiSi₂ at 1.9 Å"], "other_endings": ["in the same DFT with Zr₃Ge ending in ZrGe, Zr₂ at 0.7 Å, Zr at 1.3 Å, ZrGe at 1.8 Å, which ranks 0.08 J/m² behind: contact potential +1.08 eV and work of separation 3.33 J/m², with a bare work function of 3.58 eV for Zr₃Ge and Ni–Ge nearest across (its joined cell's furthest atom, of Si, moved 1.62 Å; less sure, for a rearranged joined cell and the start of a reaction or of mixing)", "in the same DFT with Zr₃Ge ending in ZrGe, ZrGe at 0.8 Å, Zr₂ at 1.5 Å, Zr at 2.0 Å, which ranks 0.28 J/m² behind: contact potential +0.85 eV and work of separation 3.15 J/m², with a bare work function of 3.82 eV for Zr₃Ge and Ni–Ge nearest across (its joined cell's furthest atom, of Si, moved 1.49 Å; less sure, for a rearranged joined cell and the start of a reaction or of mixing)", "another pair of endings ties with the first, in this ranking or in the potential's alone, so its values could have come first"], "bonding": "shortest distance across 2.60 Å (Si–Zr, the film's atom first); contacts within 1.17 times their covalent radii and 0.7 Å of both atoms' shortest: Si–Zr 24.8 per nm² at 2.60–3.23 Å, Ni–Ge 1.7 per nm² at 2.66 Å, Ni–Zr 13.2 per nm² at 2.78–3.38 Å", "structure": {"cell_A": [[5.46, 0.0, 0.0], [0.0, 11.079, 0.0], [0.0, 0.0, 43.2]], "symbols": "Ge Zr Zr Ge Zr Zr Zr Zr Ge Zr Zr Ge Zr Zr Zr Zr Ge Zr Zr Ge Zr Zr Zr Zr Ge Zr Zr Ge Zr Zr Zr Zr Ge Zr Zr Ge Zr Zr Zr Zr Ge Zr Zr Ge Zr Zr Zr Zr Ni Si Si Ni Si Si Ni Si Si Ni Si Si Ni Si Si Ni Si Si Ni Si Si Ni Si Si Ni Si Si Ni Si Si Ni Si Si Ni Si Si Ni Si Si Ni Si Si Ni Si Si Ni Si Si Ni Si Si Ni Si Si Ni Si Si Ni Si Si Ni Si Si", "substrate_atoms": 48, "positions_from_the_learned_potential_A": [[1.36, 7.91, 7.22], [4.04, 7.18, 7.35], [4.01, 4.0, 7.85], [1.19, 3.24, 7.91], [2.56, 9.99, 8.54], [5.39, 0.95, 8.82], [1.45, 5.77, 8.93], [5.38, 8.69, 9.55], [4.24, 5.98, 9.76], [2.7, 2.03, 9.87], [0.01, 3.51, 10.65], [3.91, 10.66, 10.8], [2.72, 7.94, 10.98], [1.23, 10.8, 11.48], [2.87, 4.63, 11.85], [0.16, 6.7, 12.13], [1.57, 2.27, 12.58], [4.25, 1.55, 12.74], [4.25, 9.53, 13.33], [1.57, 8.81, 13.5], [0.18, 4.36, 13.94], [2.91, 6.45, 14.22], [1.21, 0.3, 14.58], [2.77, 3.15, 15.03], [3.89, 0.46, 15.3], [0.04, 7.54, 15.43], [2.69, 9.08, 16.18], [4.3, 5.08, 16.31], [5.42, 2.39, 16.58], [1.52, 5.24, 17.03], [5.28, 10.17, 17.4], [2.55, 1.18, 17.67], [1.17, 7.82, 18.07], [3.94, 7.1, 18.15], [3.98, 3.96, 18.99], [1.2, 3.24, 19.06], [2.46, 9.92, 19.47], [5.21, 0.94, 19.82], [1.56, 5.87, 20.04], [5.36, 8.79, 20.38], [4.37, 6.17, 20.64], [2.54, 1.96, 21.09], [0.1, 3.05, 22.42], [3.62, 10.67, 21.85], [3.0, 8.04, 22.16], [0.78, 10.39, 22.68], [3.0, 4.72, 22.38], [0.39, 6.56, 22.9], [3.16, 6.57, 35.87], [4.63, 8.41, 35.98], [1.68, 8.41, 35.98], [0.43, 8.41, 33.92], [1.81, 6.56, 34.08], [4.5, 6.56, 34.08], [3.16, 6.56, 32.12], [4.53, 8.4, 32.12], [1.79, 8.4, 32.12], [0.43, 8.4, 30.24], [1.82, 6.55, 30.24], [4.5, 6.55, 30.24], [3.16, 6.56, 28.38], [4.54, 8.41, 28.35], [1.78, 8.42, 28.35], [0.43, 8.42, 26.51], [1.81, 6.55, 26.47], [4.47, 6.57, 26.45], [3.1, 6.55, 24.61], [4.6, 8.39, 24.52], [1.72, 8.45, 24.55], [3.16, 10.26, 35.87], [4.63, 1.02, 35.98], [1.68, 1.02, 35.98], [0.43, 1.02, 33.92], [1.81, 10.25, 34.08], [4.5, 10.25, 34.08], [3.16, 10.25, 32.12], [4.53, 1.02, 32.12], [1.79, 1.02, 32.12], [0.43, 1.01, 30.24], [1.82, 10.25, 30.24], [4.5, 10.25, 30.24], [3.17, 10.25, 28.33], [4.56, 1.01, 28.32], [1.77, 1.01, 28.33], [0.45, 1.02, 26.45], [1.87, 10.28, 26.34], [4.49, 10.28, 26.35], [3.25, 10.26, 24.4], [4.63, 1.09, 24.36], [1.75, 1.11, 24.36], [3.16, 2.87, 35.87], [4.63, 4.72, 35.98], [1.68, 4.72, 35.98], [0.43, 4.71, 33.92], [1.81, 2.87, 34.08], [4.5, 2.87, 34.08], [3.16, 2.86, 32.12], [4.53, 4.71, 32.12], [1.79, 4.71, 32.12], [0.43, 4.71, 30.24], [1.82, 2.86, 30.24], [4.5, 2.86, 30.24], [3.16, 2.85, 28.35], [4.52, 4.7, 28.37], [1.78, 4.7, 28.36], [0.4, 4.69, 26.54], [1.84, 2.84, 26.41], [4.48, 2.82, 26.41], [3.16, 2.86, 24.51], [4.55, 4.71, 24.59], [1.61, 4.66, 24.6]], "relaxed_positions_A": [[1.36, 7.91, 7.22], [4.04, 7.18, 7.35], [4.01, 4.0, 7.85], [1.19, 3.24, 7.91], [2.56, 9.99, 8.54], [5.39, 0.95, 8.82], [1.45, 5.77, 8.93], [5.38, 8.69, 9.55], [4.24, 5.98, 9.76], [2.7, 2.03, 9.87], [0.01, 3.51, 10.65], [3.91, 10.66, 10.8], [2.72, 7.94, 10.98], [1.23, 10.8, 11.48], [2.87, 4.63, 11.85], [0.16, 6.7, 12.13], [1.57, 2.27, 12.58], [4.25, 1.55, 12.74], [4.25, 9.53, 13.33], [1.57, 8.81, 13.5], [0.18, 4.36, 13.94], [2.91, 6.45, 14.22], [1.21, 0.3, 14.58], [2.77, 3.15, 15.03], [3.89, 0.46, 15.3], [0.04, 7.54, 15.43], [2.69, 9.08, 16.18], [4.3, 5.08, 16.31], [5.42, 2.39, 16.58], [1.52, 5.24, 17.03], [5.28, 10.17, 17.4], [2.55, 1.18, 17.67], [1.16, 7.8, 18.07], [3.94, 7.1, 18.17], [3.95, 3.95, 18.95], [1.17, 3.26, 19.12], [2.46, 9.87, 19.44], [5.21, 0.92, 19.77], [1.57, 5.88, 20.07], [5.36, 8.76, 20.42], [4.38, 6.08, 20.67], [2.61, 1.92, 21.04], [0.12, 3.23, 22.17], [3.64, 10.61, 21.8], [3.0, 8.02, 22.19], [0.79, 10.42, 22.66], [2.98, 4.66, 22.41], [0.43, 6.54, 22.92], [3.16, 6.57, 35.9], [4.63, 8.42, 36.01], [1.68, 8.42, 36.01], [0.43, 8.41, 33.96], [1.81, 6.57, 34.11], [4.5, 6.57, 34.11], [3.16, 6.56, 32.16], [4.53, 8.41, 32.15], [1.79, 8.41, 32.16], [0.43, 8.41, 30.27], [1.82, 6.56, 30.27], [4.5, 6.56, 30.27], [3.16, 6.57, 28.4], [4.56, 8.43, 28.37], [1.77, 8.43, 28.37], [0.43, 8.44, 26.51], [1.81, 6.57, 26.5], [4.48, 6.58, 26.47], [3.1, 6.55, 24.62], [4.6, 8.42, 24.51], [1.72, 8.46, 24.55], [3.16, 10.27, 35.9], [4.63, 1.03, 36.01], [1.68, 1.03, 36.01], [0.43, 1.03, 33.96], [1.81, 10.26, 34.11], [4.5, 10.26, 34.11], [3.16, 10.26, 32.16], [4.53, 1.03, 32.15], [1.79, 1.03, 32.16], [0.43, 1.02, 30.27], [1.82, 10.26, 30.27], [4.5, 10.26, 30.27], [3.16, 10.26, 28.35], [4.57, 1.02, 28.34], [1.76, 1.02, 28.35], [0.46, 1.03, 26.45], [1.88, 10.29, 26.36], [4.49, 10.29, 26.36], [3.23, 10.27, 24.41], [4.66, 1.09, 24.35], [1.77, 1.1, 24.39], [3.16, 2.88, 35.9], [4.63, 4.73, 36.01], [1.68, 4.73, 36.01], [0.43, 4.72, 33.96], [1.81, 2.88, 34.11], [4.5, 2.88, 34.11], [3.16, 2.87, 32.16], [4.53, 4.72, 32.15], [1.79, 4.72, 32.16], [0.43, 4.72, 30.27], [1.82, 2.87, 30.27], [4.5, 2.87, 30.27], [3.16, 2.86, 28.38], [4.53, 4.71, 28.39], [1.78, 4.71, 28.39], [0.41, 4.69, 26.55], [1.85, 2.85, 26.43], [4.49, 2.83, 26.43], [3.19, 2.88, 24.53], [4.57, 4.73, 24.6], [1.64, 4.67, 24.63]], "largest_force_eV_per_A": 0.062}, "run_times": ["structure search with the learned potential PET-MAD and D3 (111 atoms): 233 s on 16 vCPUs (AMD EPYC).", "r²SCAN+rVV10 relaxation of a slab in our DFT code, 7 runs (48 to 111 atoms): 84 to 633 s each on 16 vCPUs (Intel Xeon).", "r²SCAN+rVV10 single point of a slab in our DFT code, 7 runs (48 to 111 atoms): 65 to 490 s each on 16 vCPUs (AMD EPYC, Intel Xeon)."]}